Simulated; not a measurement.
{"formula": "TiRh4Zn2Al", "space_group": "P4/mmm", "property": "surface energy and work function", "of": {"face": "(1 0 1)", "termination": "half a plane of Zn, with 2 Rh at 0.87 Å beneath it as cut"}, "method": {"name": "r²SCAN on a slab", "program": "dft", "known_error": "In our r²SCAN tests, work functions were 0.2 eV too low on average and up to 0.7 (37 faces of 16 crystals), and five elements' mean surface energies within 21% of measurement; compounds' are untested."}, "notes": ["The surface stress is rough: in our test on one face of a metal, it went from 0.8 to 1.9 N/m with the mesh and the thickness.", "The cut leaves half of one plane on each side, and a face that ends in a whole plane can have very different values.", "The cut breaks 25.7 Rh–Zn (2.58 to 2.61 Å), 19.2 Rh–Rh (2.97 to 3.06 Å), 9.6 Ti–Zn (2.99 to 3.01 Å), 9.6 Zn–Al (2.99 to 3.01 Å), 6.4 Rh–Al (2.58 Å) and 6.4 Ti–Rh (2.61 Å) bonds per nm², for the two new faces together.", "The slab is bare and stoichiometric. A learned potential (PET-OMat) chose its cut and starting positions, from which r²SCAN relaxed it. A reconstruction may have been missed, and no other thickness was tried."], "structure": {"cell": {"a": 4.233, "c": 6.029}, "sites": [["Ti", "1a", 0, 0, 0], ["Rh", "4i", 0, 0.5, 0.2541], ["Zn", "1b", 0, 0, 0.5], ["Zn", "1c", 0.5, 0.5, 0], ["Al", "1d", 0.5, 0.5, 0.5]], "relaxed_in": "r²SCAN", "starting_structure": "a calculated one from the Open Quantum Materials Database", "slab": {"atoms": 48, "thickness_A": 10.4, "surface_cell": {"a": 7.37, "b": 8.47, "gamma": 90.0}}}, "values": {"surface_energy_J_per_m2": 2.51, "work_function_eV": 4.39, "tensile_surface_stress_averaged_over_directions_N_per_m": 2.0, "outer_atoms_move_out_from_slab_middle_A": {"Zn": -0.06}}, "ground_state": {"method": "r²SCAN", "program": "dft", "energy_above_hull_meV_per_atom": 0, "magnetic_order": "none"}, "notes_on_the_results": {"notes": ["Another cut of this face gives 2.57 J/m², as the mean of its two sides.", "Another cut of this face gives 2.52 J/m², as the mean of its two sides."]}, "run_times": {"this_property": ["The learned potential PET-OMat, first guess at the structure, which DFT may not use (8 atoms): 7 s on 4 vCPUs (Intel Xeon).", "The learned potential PET-OMat, screening and relaxations of candidate slabs, 3 runs (at most 112 atoms): from 30 s (1 face) to 2.6 min (13 faces) on 16 vCPUs, summing to 3.6 min.", "r²SCAN relaxation in a fixed cell, 7 runs (cell with vacuum): from 29 s (24 atoms, 81 k-points, 5 steps) to 80 s (48 atoms, 25 k-points, 5 steps) on 16 vCPUs, summing to 6.4 min.", "r²SCAN single point, 9 runs: from 9 s (16 atoms, 1,100 k-points) to 95 s (48 atoms, 100 k-points, cell with vacuum) on 16 vCPUs, summing to 7.7 min.", "r²SCAN single point, 3 runs (8 atoms): from 17 s (1,859 k-points) to 67 s (1,872 k-points) on 4 vCPUs (Intel Xeon), summing to 2.1 min.", "Together these used 4.9 vCPU-hours.", "These runs were for 7 cuts of its faces together."]}}